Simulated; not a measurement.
{"formula": "Cr5Si3", "space_group": "I4/mcm", "property": "relaxed structure and ground state", "method": {"name": "PBE+D3", "program": "dft", "in_general": "The crystal is relaxed with density functional theory in a plane-wave PAW code, using PBE+D3, with spin. That is PBE, a GGA functional, with the D3(BJ) correction for dispersion forces. DFT starts from a learned potential's guess (PET-MAD or PET-OMat) where that lies near the starting structure, and from the starting structure too where the guess goes far. A few collinear magnetic orders are tried wherever a moment survives, and the relaxation keeps the starting symmetry unless such an order lowers it. All this is at 0 K, for perfectly ordered crystals, without zero-point energy, spin–orbit coupling or a Hubbard U."}, "values": {"volume_Å3_per_atom": 11.41, "density_g_per_cm3": 6.26, "formation_energy_eV_per_atom": -0.386, "band_gap_eV": 0.0, "magnetic_order": "none"}, "structure": {"cell": {"a": 8.981, "c": 4.527}, "sites": [["Cr", "4b", 0, 0.5, 0.25], ["Cr", "16k", 0.0758, 0.228, 0], ["Si", "4a", 0, 0, 0.25], ["Si", "8h", 0.1678, 0.6678, 0]], "relaxed_in": "PBE+D3", "starting_structure": "a measured one from the Crystallography Open Database", "before_relaxation": {"space_group": "I4/mcm", "cell": {"a": 9.17, "c": 4.636}, "sites": [["Cr", "4b", 0, 0.5, 0.25], ["Cr", "16k", 0.075, 0.224, 0], ["Si", "4a", 0, 0, 0.25], ["Si", "8h", 0.165, 0.665, 0]]}}, "measured": ["Measured at an unlisted temperature: a = 9.170 Å and c = 4.636 Å (Dauben et al., Journal of Physical Chemistry 60, 443, 1956; COD 1527284). The relaxed volume is 6.3% smaller. In the measured cell, the relaxed fractional coordinates put every atom within 0.04 Å of its measured place."], "notes_on_the_results": {"notes": ["Relaxed Cr₅Si₃: space group I4/mcm, 16 atoms in the primitive cell, 11.41 Å³ per atom, 6.26 g/cm³", "Neighbours: Cr1 has 10 Cr (2 at 2.26 and 8 at 2.78 Å) and 4 Si at 2.41 Å. Cr2 has 6 Si at 2.36 to 2.58 Å and 9 Cr at 2.49 to 3.05 Å. Si1 has 2 Si at 2.26 Å and 8 Cr at 2.44 Å. Si2 has 10 Cr at 2.36 to 2.58 Å.", "Formation energy: −0.386 eV per atom, from antiferromagnetic bcc Cr (space group Im-3m) and Si (space group Fd-3m).", "Magnetism: no moments. No lower state came from starting with parallel or opposed spins. The first, coarse run had moments, which died in the relaxation.", "Band gap (PBE+D3): none, so it is a metal. The density of states at the Fermi level, averaged over about 0.1 eV, is 0.85 per eV per atom."]}, "run_times": {"this_calculation": ["PBE+D3 single point, 25 runs: from 7 s (16 atoms, 160 k-points, light settings) to 3.0 min (32 atoms, 80 k-points, spin-polarised, light settings) on 4 vCPUs, summing to 18 min.", "PBE+D3 single point, 2 runs (32 atoms, 80 k-points, spin-polarised, light settings): 20 s each on 16 vCPUs.", "PBE+D3 relaxation, 6 runs (16 atoms, spin-polarised): from 9 s (192 k-points, 6 steps) to 39 s (180 k-points, 7 steps) on 16 vCPUs, summing to 2.4 min.", "PBE+D3 single point with band energies (16 atoms, 320 k-points, bands at 140 k-points): 9 s on 16 vCPUs (AMD EPYC).", "s-dftd3, D3 dispersion energies at several volumes (16 atoms): 1 s on 4 vCPUs (AMD EPYC).", "Together these used 2.1 vCPU-hours."]}}